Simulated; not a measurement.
{"guest": "Si", "face": "Cu(100)", "about": "Si on the face and between the atoms under it. That bears on whether it gathers at the face of a growing film of Cu, or is buried in it.", "coverage": "1 Si atom in the cell, or 1.7 on each nm²", "method": "Plane-wave PAW DFT in VASP 6.6.1, with its usual datasets at 450 eV. rev-vdW-DF2 made the structures, from the proposals of the learned potential PET-MAD. RPBE, BEEF-vdW and r²SCAN+rVV10 are single points on those, with all lengths scaled to each one's own lattice. The face is an ideal one, in a small cell with no other defect, and energies are electronic unless they say otherwise. The slab is Cu63, 10.8 Å thick with its lowest 18 atoms held, in a cell of 0.59 nm² by 24.3 Å. Its k-mesh is 3×3 for structures and 7×7 for energies, which are extrapolated from a Gaussian smearing of 0.2 eV, and have a dipole correction. The slab's runs have no spin, and each state was tested for a magnet from one start in rev-vdW-DF2. Against rev-vdW-DF2's, lengths are +2.0% in RPBE, +1.6% in BEEF-vdW, -1.0% in r²SCAN+rVV10. A depth is measured from the surface that a ball of radius 4 Å traces as it rolls over the film's nuclei. An atom is on the face where that is negative, shallow down to 2.15 Å, and deep from there to 4.3 Å.", "search": "PET-MAD relaxed 43 starts of the atom, on the face and under it, and found 6 minima that leave the other atoms on their sites. DFT relaxed the lowest few of each zone. A zone's state is the lowest that ended there. Any structure in which whole planes of the film had slid was set aside, even if lower, since these values are for the unfaulted film. PET-MAD then tried 96 bands between near minima, and 48 pushes of the atom. A top is the highest saddle that DFT converged on the lowest route that was found between two states, and was followed down on both sides. A route may begin at any site on the face whose depth is less than −0.8 Å, since moves along the face are taken to be easier. A lower state or route may exist, and a hop this near the face needn't have the bulk's barrier. Last, as a test, each buried state with a film atom over 0.6 Å off its clean site was shaken at random, by about 0.08 Å an atom, and relaxed again. One such shake can miss an unstable state.", "known_errors": ["Our check against measurements, mostly quoted ones, had only lone atoms in pure metals, with no halogen and only two on a lattice site. It added the interstitials' zero-point energies. For the deepest H's energy against the enthalpy of solution in the bulk, in 14 cases (H), rev-vdW-DF2 was off by a mean 0.11 eV (24% of their mean size), and by 21% in the changes between them, which met our mark. The first figure is 42% in RPBE, 52% in BEEF-vdW and 23% in r²SCAN+rVV10. For the face's state against the deepest, beside the enthalpy of segregation, in 15 cases (C, S, Si and H), rev-vdW-DF2 was off by a mean 0.29 eV (23% of their mean size), and by 56% in the changes between them, which missed our mark. The first figure is 25% in RPBE, 25% in BEEF-vdW and 30% in r²SCAN+rVV10. Those on a lattice site were off by 0.70 eV (50%) and 0.75 eV (79%), against measurements that we had marked beforehand as weak.", "For the barriers against measured ones, most of which are of diffusion in the bulk and were set beside the inner hop's, in 15 cases (C, H, N and O), rev-vdW-DF2 was off by a mean 0.24 eV (18% of their mean size), and by 34% in the changes between them, which missed our mark. The first figure is 17% in RPBE, 19% in BEEF-vdW and 19% in r²SCAN+rVV10.", "In random samples, the differences between a case's states and tops moved by a mean 0.01 eV (1% of their mean size) and at most 0.10 eV, in 174 cases, with two more k-points each way in rev-vdW-DF2. Lone atoms' formation energies then moved by a mean 0.01 eV (1% of their mean size) and at most 0.14 eV, in 171 cases. The Bader charges' grid wasn't tested.", "Our DFT code, a second code with its own datasets, differed on the energies between states and tops by a mean 0.02 eV (1% of their mean size) and at most 0.14 eV, in 122 cases, and in r²SCAN+rVV10 by a mean 0.02 eV (1% of their mean size) and at most 0.15 eV, in 122 cases. It didn't repeat the formation energies.", "On lattice sites, a larger slab moved those differences in rev-vdW-DF2 by a mean 0.11 eV (13% of their mean size) and at most 0.53 eV, in 18 cases, and the formation energies by a mean 0.09 eV (5% of their mean size) and at most 0.59 eV, in 20 cases.", "Between the atoms, a larger slab moved those differences in rev-vdW-DF2 by a mean 0.08 eV (4% of their mean size) and at most 0.37 eV, in 9 cases, and the formation energies by a mean 0.05 eV (4% of their mean size) and at most 0.20 eV, in 9 cases.", "With three times the starts, on the same potential, 1 of 119 states and 1 of 15 tops were new or over 0.05 eV lower."], "states": {"on the face": {"formation_energy_eV": {"from": "solid Si", "rev-vdW-DF2": 0.03, "RPBE": 0.12, "BEEF-vdW": 0.24, "r²SCAN+rVV10": -0.05, "range": "0.29 eV, 264% of their mean size", "signs": "differ"}, "in_rev-vdW-DF2": {"depth_Å": -1.83, "height_over_the_clean_face's_outermost_atoms_Å": 1.45, "nearest_neighbours_Å": {"Cu": [2.32, 2.32, 2.32, 2.32]}, "bader_charge_e": 0.27, "largest_move_of_a_film_atom_Å": 0.11, "strain_energy_of_the_film_without_its_guests_on_the_structures_mesh_eV": 0.08, "wavenumbers_cm-1": "233 237 255", "it_and_its_neighbours_Å": "Si 0.00 0.00 1.45; Cu -1.32 1.32 0.08; Cu -1.32 -1.32 0.08; Cu 1.32 1.32 0.08; Cu 1.32 -1.32 0.08"}}, "shallow": "No minimum was found that leaves the other atoms on their sites. DFT's starts there ended 2 with one of the film's atoms moved by over 1.5 Å. The lowest structure at that depth, with one of the film's atoms moved by over 1.5 Å, lies +0.18 eV from the state on the face, in rev-vdW-DF2 on the structures' mesh.", "deep": {"formation_energy_eV": {"from": "solid Si", "rev-vdW-DF2": 2.49, "RPBE": 2.21, "BEEF-vdW": 2.27, "r²SCAN+rVV10": 2.78, "range": "0.57 eV, 23% of their mean size", "signs": "agree"}, "energy_over_that_on_the_face_eV": {"rev-vdW-DF2": 2.46, "RPBE": 2.09, "BEEF-vdW": 2.03, "r²SCAN+rVV10": 2.83, "range": "0.80 eV, 34% of their mean size", "signs": "agree"}, "in_rev-vdW-DF2": {"depth_Å": 3.89, "height_over_the_clean_face's_outermost_atoms_Å": -4.04, "nearest_neighbours_Å": {"Cu": [2.11, 2.21, 2.21, 2.21, 2.22, 2.52]}, "bader_charge_e": 0.59, "largest_move_of_a_film_atom_Å": 0.79, "strain_energy_of_the_film_without_its_guests_on_the_structures_mesh_eV": 2.79, "wavenumbers_cm-1": "335 337 415", "it_and_its_neighbours_Å": "Si 0.00 0.00 -4.04; Cu -0.01 -0.01 -6.15; Cu 1.44 1.44 -3.18; Cu -1.45 1.44 -3.19; Cu 1.44 -1.45 -3.19; Cu -1.45 -1.45 -3.19; Cu 0.00 0.00 -1.52"}}}, "barriers": {"rates": "By transition-state theory for one atom, at kT/h over the highest in free energy of the top and the two states, with no tunnelling or count of equivalent paths. Only that atom vibrates, harmonically and as in rev-vdW-DF2, with modes under 50 cm⁻¹ raised to that. At a top it has the two modes across its own motion.", "°C": [200, 300, 400], "from the face to the deep state": {"route": "PET-MAD's route has 12 saddles, of which DFT tried the highest 4. DFT tried the tops of 2 routes.", "inward": {"barrier_eV": {"rev-vdW-DF2": 2.52, "RPBE": 2.15, "BEEF-vdW": 2.09, "r²SCAN+rVV10": 2.92, "range": "0.83 eV, 34% of their mean size"}, "rev-vdW-DF2_zero_point_change_to_the_top_eV": 0.0, "rev-vdW-DF2_prefactor_at_300_°C_per_s": "3.2e+12", "log10_rate_constant_per_s": {"rev-vdW-DF2": [-14.3, -9.6, -6.3], "RPBE": [-10.4, -6.4, -3.6], "BEEF-vdW": [-9.7, -5.8, -3.1], "r²SCAN+rVV10": [-18.6, -13.1, -9.3], "range": [8.9, 7.3, 6.2]}}, "outward": {"no_single_barrier_or_rate": "In rev-vdW-DF2 on the structures' mesh, the route passes a minimum 2.17 eV under this state, at a depth of 3.4 Å, from which it has to climb 2.12 eV. That minimum would hold the atom, and the top's height wouldn't give the time that this way takes.", "top_over_this_state_eV": {"rev-vdW-DF2": 0.06, "RPBE": 0.06, "BEEF-vdW": 0.05, "r²SCAN+rVV10": 0.09, "range": "0.04 eV, of values near zero"}}, "top_in_rev-vdW-DF2": {"depth_Å": 3.78, "height_over_the_clean_face's_outermost_atoms_Å": -3.89, "nearest_neighbours_Å": {"Cu": [2.14, 2.14, 2.22, 2.22, 2.38, 2.42, 2.46, 2.47]}, "bader_charge_e": 0.56, "largest_move_of_a_film_atom_Å": 1.08, "strain_energy_of_the_film_without_its_guests_on_the_structures_mesh_eV": 2.85, "wavenumbers_cm-1": "349 359", "it_and_its_neighbours_Å": "Si 0.00 0.00 -3.89; Cu 0.66 -0.64 -5.82; Cu -1.36 1.37 -2.96; Cu -1.08 -1.83 -3.22; Cu 1.82 1.09 -3.23; Cu 1.66 -1.65 -3.42; Cu 0.33 -0.32 -1.52; Cu -2.00 -0.50 -5.23; Cu 0.51 2.01 -5.23"}, "minima_on_its_two_sides_in_rev-vdW-DF2": {"outer": {"is": "with one of the film's atoms moved by over 1.5 Å", "depth_Å": 3.38, "eV_against_the_top_on_the_structures_mesh": -2.23}, "inner": {"is": "deep", "depth_Å": 3.89, "eV_against_the_top_on_the_structures_mesh": -0.05}}}}, "doubts": ["Some of these results are doubtful; see the notes after them."], "notes_on_the_results": {"doubts": ["The deep state isn't the lowest that was found. A structure with one of the film's atoms moved by over 1.5 Å lies 2.17 eV lower, in rev-vdW-DF2 on the structures' mesh, and such structures weren't sought for themselves.", "The top before the deep state has a whole plane of the film shifted sideways by 0.3 Å, so its energy may depend on the slab's size."]}, "run_times": ["rev-vdW-DF2 single points on a crystal at several volumes in VASP, 2 runs (1 to 2 atoms): 395 to 406 s each on 16 vCPUs (AMD EPYC).", "RPBE single points on a crystal at several volumes in VASP, 2 runs (1 to 2 atoms): 23 to 24 s each on 16 vCPUs (AMD EPYC).", "BEEF-vdW single points on a crystal at several volumes in VASP, 2 runs (1 to 2 atoms): 333 to 395 s each on 16 vCPUs (AMD EPYC).", "r²SCAN+rVV10 single points on a crystal at several volumes in VASP, 2 runs (1 to 2 atoms): 81 to 367 s each on 16 vCPUs (AMD EPYC).", "a search with the learned potential PET-MAD, 5 runs (63 to 64 atoms): 38 to 10,738 s each on 16 vCPUs (AMD EPYC).", "rev-vdW-DF2 relaxation of a slab in VASP, with the learned potential PET-MAD choosing the steps, 10 runs (63 to 64 atoms): 681 to 2,602 s each on 16 vCPUs (AMD EPYC, Intel Xeon).", "rev-vdW-DF2 single point on a slab in VASP, with Bader's charges by critic2, 4 runs (63 to 64 atoms): 1,408 to 1,623 s each on 16 vCPUs (AMD EPYC, Intel Xeon).", "RPBE, BEEF-vdW and r²SCAN+rVV10 single points on a slab in VASP, 4 runs (63 to 64 atoms): 5,183 to 15,588 s each on 16 vCPUs (AMD EPYC, Intel Xeon).", "rev-vdW-DF2 test for spin in VASP (63 atoms): 1,705 s on 16 vCPUs (AMD EPYC).", "rev-vdW-DF2 test for spin, force constants of a guest, and single point without it in VASP, 3 runs (64 atoms): 2,370 to 4,079 s each on 16 vCPUs (AMD EPYC).", "rev-vdW-DF2 search for a saddle in VASP, with the learned potential PET-MAD choosing the steps, 5 runs (64 atoms): 1,330 to 3,138 s each on 16 vCPUs (AMD EPYC, Intel Xeon).", "rev-vdW-DF2 relaxations from a saddle's two sides in VASP, with the learned potential PET-MAD choosing the steps, 2 runs (64 atoms): 3,986 to 5,812 s each on 16 vCPUs (AMD EPYC)."]}